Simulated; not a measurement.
{"material": "amorphous Al₂Ti₂O₇ on SiGe₃", "family": "amorphous insulators on silicon, germanium and other cubic channels", "design": {"channel": "SiGe3", "host": "Al", "guest": "Ti", "share": 0.5, "nitrogen": 0}, "what": "one cell of amorphous Al₂Ti₂O₇", "formula": "Al20Ti20O70", "method": "Quenched from the melt with the learned potential PET-MAD, which also gave the vibrations, and relaxed with its cell in r²SCAN (our DFT code). The gap with vibrations is from one snapshot, so its difference from the gap at rest is noisy. A gap is at Γ. It passes over one filled level for every 20 anions, and up to as many empty ones that are spread over fewer than ten atoms. The optical permittivity is from r²SCAN in VASP.", "check_against_measurements": {"summary": "This method failed its check, against internal photoemission from one group on 12 channels and photoemission from seven groups on silicon. Between channels, a change in the insulator's conduction edge over the channel's valence edge was 0.68 eV off (root mean square), where 0.5 was allowed and predicting no change gives 0.70. A change of insulator was 0.69 eV off for electrons, against 0.64, and 0.87 for holes, against 0.92. Without silica, both were about twice as far off as predicting no change. Against internal photoemission, the conduction edges of insulators other than silica lay 0.5 eV too low on silicon, on average, and 0.5 eV too high on germanium. Barriers for holes were 0.7 eV too high on average, and Al₂O₃'s and HfO₂'s on silicon 0.9 to 2.3 eV too high. Nine of the alloy channels weren't compared, SiGe among them. The channel's gap, which the barrier for electrons subtracts, is unchecked, as are the density, the permittivity and the bonds.", "properties": {}}, "caveats": ["By our own rule, a cell is partly crystallised if its cations' strongest Bragg peak is over half a perfect crystal's. Glassy ones have 0.15 to 0.4 of it, and some lie between.", "The hybrid's gaps of these glasses can miss those of real films by about 2 eV either way. Silica's is 9.9 eV against a measured 8.9 (Afanas'ev and Stesmans, 2000)."], "quench_ps": 14.1, "partly_crystallised": false, "density_g_cm3": 3.017, "optical_permittivity_zz": 3.559, "gap_ev": {"r2scan": 3.486, "hse06": 4.776, "dielectric_dependent_pbe0": 5.859, "dielectric_dependent_pbe0_with_vibrations": 5.558}, "cations": {"Al": {"anions_around": 4.35, "median_bond_angstrom": 1.788}, "Ti": {"anions_around": 5.3, "median_bond_angstrom": 1.928}}, "largest_force_left_ev_angstrom": 0.049, "structure_from_learned_potential": {"lattice_angstrom": [[11.378, 0.0, 0.0], [0.0, 11.378, 0.0], [0.0, 0.0, 11.378]], "sites_fractional": [["O", 0.6666, 0.4795, 0.2765], ["O", 0.1883, 0.2849, 0.9279], ["O", 0.2504, 0.227, 0.498], ["O", 0.1382, 0.9644, 0.2094], ["O", 0.1094, 0.7554, 0.9489], ["Al", 0.8725, 0.0219, 0.9], ["O", 0.7512, 0.7731, 0.6687], ["O", 0.9944, 0.7506, 0.1643], ["O", 0.3523, 0.951, 0.6171], ["Ti", 0.9959, 0.9286, 0.182], ["O", 0.3468, 0.7701, 0.0503], ["Al", 0.3144, 0.5114, 0.1336], ["O", 0.0108, 0.2118, 0.0846], ["O", 0.9281, 0.5373, 0.1498], ["Al", 0.6899, 0.9843, 0.0431], ["O", 0.7645, 0.8629, 0.1351], ["Al", 0.387, 0.8914, 0.7589], ["Ti", 0.3126, 0.6171, 0.3973], ["Al", 0.2576, 0.0766, 0.5707], ["Ti", 0.177, 0.3325, 0.3696], ["Al", 0.7913, 0.6308, 0.6375], ["O", 0.2669, 0.1733, 0.7116], ["O", 0.2451, 0.1121, 0.0549], ["Al", 0.059, 0.8942, 0.9055], ["O", 0.1116, 0.0433, 0.6058], ["O", 0.527, 0.8075, 0.5241], ["O", 0.9266, 0.5801, 0.5759], ["O", 0.9656, 0.8721, 0.3453], ["O", 0.1851, 0.5763, 0.0663], ["O", 0.4616, 0.16, 0.0187], ["O", 0.8546, 0.3452, 0.8694], ["Al", 0.8706, 0.9828, 0.3908], ["O", 0.0696, 0.3749, 0.2568], ["O", 0.3049, 0.3549, 0.1318], ["O", 0.8629, 0.3317, 0.6107], ["O", 0.9039, 0.1153, 0.7764], ["Ti", 0.3196, 0.6014, 0.7035], ["Ti", 0.1995, 0.3074, 0.6306], ["Ti", 0.9847, 0.9694, 0.6473], ["O", 0.6939, 0.4698, 0.9859], ["Ti", 0.5956, 0.4988, 0.1061], ["O", 0.4508, 0.528, 0.0616], ["O", 0.4147, 0.1624, 0.2559], ["O", 0.0848, 0.3757, 0.506], ["O", 0.3284, 0.6314, 0.2319], ["Ti", 0.2642, 0.6992, 0.944], ["O", 0.6402, 0.2174, 0.3634], ["Al", 0.9393, 0.4301, 0.5232], ["Ti", 0.8081, 0.6987, 0.1262], ["O", 0.9479, 0.9047, 0.8012], ["O", 0.2814, 0.5477, 0.8671], ["O", 0.6272, 0.0301, 0.2035], ["O", 0.6662, 0.649, 0.1224], ["Ti", 0.1632, 0.2463, 0.0907], ["Al", 0.9739, 0.7217, 0.3205], ["O", 0.2519, 0.6519, 0.5596], ["Ti", 0.9134, 0.2721, 0.7467], ["Ti", 0.8244, 0.5023, 0.9011], ["Al", 0.543, 0.6547, 0.542], ["O", 0.133, 0.0232, 0.861], ["O", 0.8218, 0.6797, 0.3068], ["O", 0.8696, 0.4542, 0.3855], ["Ti", 0.0779, 0.6677, 0.5706], ["Ti", 0.1391, 0.466, 0.8228], ["O", 0.304, 0.758, 0.791], ["Ti", 0.2404, 0.1308, 0.874], ["O", 0.5474, 0.9323, 0.019], ["O", 0.7389, 0.9411, 0.8964], ["O", 0.6905, 0.5996, 0.5159], ["Ti", 0.6736, 0.8823, 0.7564], ["Al", 0.674, 0.3238, 0.2652], ["O", 0.1121, 0.5808, 0.7195], ["O", 0.0347, 0.8108, 0.6014], ["Al", 0.3779, 0.7852, 0.2127], ["O", 0.8197, 0.3011, 0.2048], ["O", 0.6569, 0.9941, 0.6467], ["O", 0.2853, 0.0138, 0.4213], ["Al", 0.6249, 0.9303, 0.5143], ["Al", 0.9243, 0.4132, 0.2427], ["Ti", 0.4159, 0.0092, 0.0287], ["Al", 0.3954, 0.8973, 0.4681], ["Al", 0.8752, 0.1694, 0.141], ["Al", 0.5463, 0.1105, 0.3175], ["O", 0.7946, 0.1011, 0.0279], ["O", 0.7761, 0.5495, 0.765], ["O", 0.2717, 0.4548, 0.3664], ["O", 0.0143, 0.5051, 0.9212], ["Al", 0.7508, 0.5595, 0.3761], ["O", 0.528, 0.8389, 0.781], ["O", 0.8969, 0.058, 0.2526], ["Ti", 0.0299, 0.6171, 0.0454], ["O", 0.7306, 0.9107, 0.4004], ["O", 0.8679, 0.6628, 0.9796], ["O", 0.5645, 0.3345, 0.1536], ["O", 0.457, 0.5873, 0.4354], ["Al", 0.4314, 0.2592, 0.1329], ["O", 0.8873, 0.019, 0.5354], ["O", 0.3573, 0.9983, 0.871], ["O", 0.5315, 0.7886, 0.2502], ["O", 0.971, 0.956, 0.0186], ["Ti", 0.6506, 0.8806, 0.2573], ["O", 0.188, 0.1941, 0.2654], ["O", 0.4687, 0.6085, 0.6708], ["Ti", 0.27, 0.0553, 0.2681], ["O", 0.3662, 0.947, 0.1837], ["O", 0.5177, 0.9964, 0.419], ["O", 0.0709, 0.3325, 0.7374], ["O", 0.077, 0.6509, 0.4066], ["O", 0.3321, 0.7908, 0.3716], ["O", 0.2785, 0.4301, 0.6818]]}, "structure_after_r2scan": {"lattice_angstrom": [[11.426, 0.157, 0.051], [0.157, 11.175, 0.249], [0.051, 0.249, 11.289]], "sites_fractional": [["O", 0.6611, 0.4792, 0.2762], ["O", 0.1878, 0.2907, 0.9142], ["O", 0.2508, 0.231, 0.4916], ["O", 0.1483, 0.9582, 0.2142], ["O", 0.1136, 0.746, 0.9483], ["Al", 0.8707, 0.0238, 0.9007], ["O", 0.7392, 0.7938, 0.63], ["O", 0.0006, 0.745, 0.1688], ["O", 0.3548, 0.9463, 0.6216], ["Ti", 0.0068, 0.9239, 0.1853], ["O", 0.3457, 0.785, 0.0476], ["Al", 0.3059, 0.5042, 0.1677], ["O", 0.0134, 0.2193, 0.0797], ["O", 0.9171, 0.5355, 0.1446], ["Al", 0.6891, 0.9924, 0.0481], ["O", 0.7627, 0.868, 0.1422], ["Al", 0.3935, 0.8827, 0.7637], ["Ti", 0.2954, 0.6305, 0.3989], ["Al", 0.2586, 0.0761, 0.5707], ["Ti", 0.1782, 0.3319, 0.3596], ["Al", 0.7865, 0.6442, 0.6216], ["O", 0.2646, 0.1701, 0.7062], ["O", 0.2424, 0.1077, 0.0415], ["Al", 0.0543, 0.885, 0.9023], ["O", 0.109, 0.0527, 0.5954], ["O", 0.5233, 0.7913, 0.5303], ["O", 0.9231, 0.5936, 0.5607], ["O", 0.9713, 0.8639, 0.3495], ["O", 0.1847, 0.5695, 0.0783], ["O", 0.4666, 0.1557, 0.0202], ["O", 0.8522, 0.3599, 0.87], ["Al", 0.8723, 0.9763, 0.39], ["O", 0.0628, 0.3746, 0.2574], ["O", 0.3052, 0.349, 0.1183], ["O", 0.8612, 0.3455, 0.6108], ["O", 0.9076, 0.1207, 0.7754], ["Ti", 0.3185, 0.5956, 0.7105], ["Ti", 0.1951, 0.3117, 0.6248], ["Ti", 0.9843, 0.9792, 0.6482], ["O", 0.6817, 0.4862, 0.9762], ["Ti", 0.5899, 0.5082, 0.1065], ["O", 0.4392, 0.5399, 0.084], ["O", 0.4153, 0.1649, 0.26], ["O", 0.0891, 0.3863, 0.499], ["O", 0.3124, 0.65, 0.2341], ["Ti", 0.2715, 0.6898, 0.9572], ["O", 0.6363, 0.217, 0.3702], ["Al", 0.9423, 0.4395, 0.5185], ["Ti", 0.8104, 0.7024, 0.128], ["O", 0.9387, 0.903, 0.8034], ["O", 0.2783, 0.5358, 0.8721], ["O", 0.6282, 0.0394, 0.2031], ["O", 0.6699, 0.6531, 0.1218], ["Ti", 0.167, 0.2468, 0.0794], ["Al", 0.979, 0.7111, 0.3267], ["O", 0.2531, 0.6644, 0.569], ["Ti", 0.9105, 0.2831, 0.7487], ["Ti", 0.8192, 0.5191, 0.9026], ["Al", 0.5303, 0.6341, 0.5408], ["O", 0.1378, 0.0052, 0.846], ["O", 0.8265, 0.6755, 0.309], ["O", 0.8659, 0.4488, 0.3834], ["Ti", 0.0816, 0.6713, 0.5818], ["Ti", 0.1417, 0.4521, 0.8347], ["O", 0.3111, 0.7504, 0.8011], ["Ti", 0.2383, 0.1172, 0.8654], ["O", 0.5535, 0.9249, 0.0278], ["O", 0.733, 0.9544, 0.896], ["O", 0.6829, 0.5927, 0.5129], ["Ti", 0.674, 0.8868, 0.7593], ["Al", 0.6715, 0.3216, 0.2647], ["O", 0.1076, 0.5792, 0.7214], ["O", 0.0374, 0.8181, 0.6094], ["Al", 0.3813, 0.79, 0.2136], ["O", 0.8168, 0.298, 0.2037], ["O", 0.6374, 0.9944, 0.6467], ["O", 0.2943, 0.0157, 0.4255], ["Al", 0.6412, 0.8968, 0.5267], ["Al", 0.9173, 0.4087, 0.2407], ["Ti", 0.4214, 0.0042, 0.0269], ["Al", 0.4038, 0.8932, 0.4748], ["Al", 0.8796, 0.1703, 0.1361], ["Al", 0.5473, 0.1098, 0.324], ["O", 0.7975, 0.1062, 0.0259], ["O", 0.7807, 0.5827, 0.7645], ["O", 0.2729, 0.4549, 0.3251], ["O", 0.0185, 0.5009, 0.9282], ["Al", 0.7461, 0.5561, 0.3733], ["O", 0.5358, 0.8303, 0.7924], ["O", 0.9047, 0.0547, 0.2499], ["Ti", 0.032, 0.6133, 0.0472], ["O", 0.7379, 0.8987, 0.4002], ["O", 0.8716, 0.6743, 0.9778], ["O", 0.5658, 0.3363, 0.1493], ["O", 0.4359, 0.5751, 0.4404], ["Al", 0.4361, 0.2586, 0.1292], ["O", 0.8841, 0.0204, 0.5331], ["O", 0.3643, 0.9989, 0.866], ["O", 0.5335, 0.7808, 0.2552], ["O", 0.9763, 0.9551, 0.0186], ["Ti", 0.6438, 0.8836, 0.2644], ["O", 0.1871, 0.1933, 0.2579], ["O", 0.468, 0.5903, 0.6789], ["Ti", 0.2747, 0.055, 0.2711], ["O", 0.3747, 0.952, 0.186], ["O", 0.5304, 0.9785, 0.4148], ["O", 0.0668, 0.3346, 0.7317], ["O", 0.0957, 0.6472, 0.4099], ["O", 0.3342, 0.796, 0.3768], ["O", 0.277, 0.4271, 0.6791]]}, "run_times": ["r²SCAN and HSE06 on the channel's crystal in our DFT code (8 atoms): 227 s on 16 vCPUs (AMD EPYC).", "melt, quench and vibrations of the glass with PET-MAD, 6 runs (110 atoms): 818 to 1,363 s each on 4 vCPUs (Intel Xeon).", "r²SCAN relaxation of the glass in our DFT code, 6 runs (110 atoms): 114 to 442 s each on 16 vCPUs (AMD EPYC, Intel Xeon).", "levels of the glass in our DFT code, once with HSE06 and twice with dielectric-dependent PBE0, 6 runs (110 atoms): 258 to 387 s each on 16 vCPUs (AMD EPYC, Intel Xeon).", "melt and quench of the insulator on the channel with PET-MAD, 10 runs (236 atoms): 584 to 3,032 s each on 16 vCPUs (AMD EPYC, Intel Xeon).", "r²SCAN relaxation of the stack in our DFT code, 10 runs (236 atoms): 158 to 423 s each on 16 vCPUs (AMD EPYC, Intel Xeon)."]}